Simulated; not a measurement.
{"formula": "V5Cr", "space_group": "Cmmm", "property": "plasma frequency and Fermi velocity", "method": {"name": "r²SCAN", "program": "The DFT code and BoltzTraP2 26.3.1", "known_error": "In our tests on 28 metals, its plasma frequencies missed the measured ones by 13% in the median and were mostly too high, most of all in the magnets Fe and FeSn, at 1.7 and 2.6 times the measured."}, "notes": ["BoltzTraP2 interpolated the bands from 8096 irreducible k-points. The sums over the Fermi surface are at 300 K, without spin–orbit coupling. The plasma frequency is Drude's, unscreened. All electrons are taken to have one mean free path λ, which isn't calculated. Correlations that make electrons heavier are left out.", "These are the figures of the magnetic order that is given, and can change much with that order.", "The remaining notes are on the crystal's structure and ground state.", "r²SCAN puts the magnetic metals Cr, Fe and Co too low in energy beside many of their compounds, so one that has been made can seem unstable, most of all where that element is among its competing phases.", "r²SCAN can give a metal moments that are too large, or that the real one lacks, and can choose the wrong order."], "caution": "The crystal's structure or ground state is in some doubt; see the notes after the results.", "structure": {"cell": {"a": 4.077, "b": 8.896, "c": 4.282}, "sites": [["V", "2a", 0, 0, 0], ["V", "4i", 0, 0.3358, 0], ["V", "4j", 0, 0.1617, 0.5], ["Cr", "2c", 0.5, 0, 0.5]], "relaxed_in": "r²SCAN", "starting_structure": "a calculated one from the Alexandria database"}, "values": {"plasma_frequency_eV": 6.14, "rms_fermi_velocity_1e5_m_per_s": 3.8, "resistivity_times_mean_free_path_1e-16_ohm_m2": 5.35, "lowest_plasma_frequency_eV": 5.41, "highest_plasma_frequency_eV": 6.76, "resistivity_times_mean_free_path_along_best_axis_1e-16_ohm_m2": 4.42, "resistivity_times_mean_free_path_along_worst_axis_1e-16_ohm_m2": 7.13, "spin_polarisation_of_current_percent": 11}, "ground_state": {"method": "r²SCAN", "program": "dft", "energy_above_hull_meV_per_atom": 20, "magnetic_order": "ferrimagnetic", "kind_of_order_is_decided_in_this_method": false}, "notes_on_the_results": {"notes": ["The plasma frequency is 6.76 eV along c, 6.18 along a and 5.41 along b, with a root mean square of 6.14.", "The resistivity times λ is 4.42 × 10⁻¹⁶ Ω m² along c, 5.17 along a and 7.13 along b, with a harmonic mean of 5.35.", "The mean plasma frequency is 4.57 eV for the majority spin and 4.10 eV for the minority spin, which add in squares. In these sums the two spins have 0.59 and 0.70 states per eV and atom, with root-mean-square velocities of 4.18 and 3.45 × 10⁵ m/s. With one relaxation time, the current's spin polarisation is 11%, in favour of the majority spin.", "The remaining notes are on the crystal's structure and ground state.", "The magnetic order is undecided, since the lowest states are too close to rank with confidence."]}, "run_times": {"this_property": ["r²SCAN single point with band energies, 20 runs (6 atoms, 1,152 k-points, spin-polarised): from 10 s (bands at 170 k-points) to 52 s (bands at 899 k-points) on 16 vCPUs, summing to 6.9 min.", "BoltzTraP2, band interpolation and Boltzmann transport, 4 runs (6 atoms): from 10 s (14 bands, 170 irreducible k-points) to 61 s (16 bands, 2,944 irreducible k-points) on 4 vCPUs (AMD EPYC), summing to 98 s.", "BoltzTraP2, band interpolation and Boltzmann transport (6 atoms, 16 bands, 8,096 irreducible k-points): 3.7 min on 32 vCPUs (AMD EPYC).", "Together these used 3.9 vCPU-hours."]}}